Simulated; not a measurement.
{"material": "monolayer InSe on Pb(100)", "family": "contacts to monolayer semiconductors", "design": {"channel": "InSe", "contact": "Pb", "face": "(100)"}, "system": "monolayer InSe on Pb(100)", "channel": "InSe", "contact": "Pb", "contact_structure": "fcc", "contact_face": "(100)", "method": "One unstrained sheet on a slab of the contact, relaxed in r²SCAN+rVV10 by our DFT code, with 0.1 eV of Gaussian smearing, from a structure that the learned potential PET-MAD had chosen and relaxed. The free sheet's HSE06 band edges, with spin–orbit shifts from r²SCAN in VASP, are placed by the electrostatic potential at the sheet's innermost atoms. The values are the cells' weighted mean.", "check_against_measurements": {"summary": "Against published spectra of 18 monolayers on clean conductors (such as those of Bruix et al.), hole barriers were 0.20 eV off (root mean square, and 0.64 at worst), and the change from one channel to another 0.13 eV off, while three monolayer transistors' electron barriers (Xing et al. and Liu et al.) were 0.16 to 0.63 eV under the calculated ones. The change from one contact to another is much less sure: in those spectra it was 0.23 eV off, no better than predicting no change (0.20), and in devices, mostly of thicker flakes that were calculated as one sheet, it was 0.34 eV off against 0.42, a gain that rests on one laboratory's series, with only 5 of 14 large calculated changes measured at half their size or more. One more measured contact gave no result, as its relaxation didn't settle. A later comparison, with one spectrum each of MoSSe, WSSe, PtTe₂, phosphorene, arsenene and PbI₂ (such as that of Sakano et al.), was worse: their hole barriers were 0.38 eV off (0.73 for phosphorene), and a change of channel 0.41 eV, against 0.73 for predicting none. Beyond those, only the dichalcogenides of Mo and W, PtSe₂, InSe and GaSe were compared. The other properties, the metallic compounds and most of the other contacts weren't.", "properties": {"electron barrier": {"bar": "missed, with an error of 0.23 eV in a change of contact in spectra, against 0.20 for predicting no change, though it met the bar in devices and, over all the spectra, for a change of channel", "least_change_taken_as_resolved": "0.45 eV"}, "hole barrier": {"bar": "missed, with an error of 0.23 eV in a change of contact in spectra, against 0.20 for predicting no change, though it met the bar in devices and, over all the spectra, for a change of channel", "least_change_taken_as_resolved": "0.45 eV"}}, "failed": {"a barrier's change between two contacts, against spectra": "an error in a change of 0.23 eV, against a bar of 0.40 and 0.20 for predicting no change, though it beat that against devices"}}, "limits": "This is an ideal, clean and static contact to an undoped sheet, unlike a metal that is evaporated straight onto one. The free sheet's edges are moved rigidly, which leaves out the contact's screening of the gap and the mixing of their states. Barriers read from transistors can be far lower. Only pure Fe, Co and Ni have spin, and no charge density wave is looked for, though a contact's free top layer can relax into one. The sheet can shift one thin slab's work function by up to about 0.3 eV.", "definitions": "The electron barrier is the sheet's conduction edge less the Fermi level, and the hole barrier the Fermi level less its valence edge. The spacing is between the two facing planes of atoms. The work of separation parts the two without letting either relax.", "free_sheet": {"structure": "GaSe type", "lattice_A": [4.007, 4.007], "ionisation_energy_eV": 6.473, "electron_affinity_eV": 4.061}, "values": {"electron_barrier_eV": 0.153, "hole_barrier_eV": 2.259, "work_function_of_slab_underside_eV": 3.954, "vacuum_level_change_on_adding_sheet_eV": 0.301, "rigid_work_of_separation_J_per_m2": 0.32, "spacing_between_outer_planes_A": 3.199}, "cells": [{"contact_thickness": "4 planes", "contact_strains": [0.0009, -0.0093], "area_A2": 97.34, "weight": 0.5, "values": {"electron_barrier_eV": 0.207, "hole_barrier_eV": 2.205, "work_function_of_slab_underside_eV": 4.034, "vacuum_level_change_on_adding_sheet_eV": 0.282, "rigid_work_of_separation_J_per_m2": 0.307, "spacing_between_outer_planes_A": 3.225}, "largest_force_eV_per_A": 0.024, "structure_from_learned_potential": {"cell_A": [[0.0, 6.941, 0.0], [-14.025, -3.47, 0.0], [0.0, 0.0, 30.072]], "symbols": ["In", "In", "Se", "Se", "In", "In", "Se", "Se", "In", "In", "Se", "Se", "In", "In", "Se", "Se", "In", "In", "Se", "Se", "In", "In", "Se", "Se", "In", "In", "Se", "Se", "Pb", "Pb", "Pb", "Pb", "Pb", "Pb", "Pb", "Pb", "Pb", "Pb", "Pb", "Pb", "Pb", "Pb", "Pb", "Pb", "Pb", "Pb", "Pb", "Pb", "Pb", "Pb", "Pb", "Pb", "Pb", "Pb", "Pb", "Pb", "Pb", "Pb", "Pb", "Pb"], "positions_A": [[-12.065, 6.146, 21.788], [-12.061, 6.157, 18.981], [-12.067, 8.456, 23.072], [-12.067, 8.462, 17.647], [-8.056, 6.144, 21.783], [-8.051, 6.148, 18.976], [-8.06, 8.457, 23.064], [-8.063, 8.461, 17.654], [-10.066, 9.612, 21.788], [-10.066, 9.607, 18.981], [-10.06, 11.928, 23.062], [-10.058, 11.929, 17.672], [-4.05, 6.142, 21.789], [-4.043, 6.138, 18.982], [-4.056, 8.458, 23.062], [-4.052, 8.459, 17.671], [-6.059, 9.615, 21.781], [-6.06, 9.616, 18.973], [-6.055, 11.926, 23.064], [-6.046, 11.932, 17.657], [-0.045, 6.14, 21.79], [-0.042, 6.133, 18.985], [-0.046, 8.457, 23.062], [-0.044, 8.458, 17.684], [-2.051, 9.616, 21.788], [-2.05, 9.628, 18.982], [-2.048, 11.927, 23.072], [-2.042, 11.932, 17.649], [0.005, -0.003, 14.518], [-3.497, 0.002, 14.516], [-7.001, 0.015, 14.532], [-10.508, 0.021, 14.535], [-0.002, 3.489, 14.535], [-3.521, 3.489, 14.538], [-7.021, 3.486, 14.534], [-10.519, 3.474, 14.516], [-12.272, 1.735, 12.156], [-1.753, 5.205, 12.156], [-5.259, 5.205, 12.156], [-8.766, -1.735, 12.156], [-12.272, -1.735, 12.156], [-1.753, 1.735, 12.156], [-5.259, 1.735, 12.156], [-8.766, 1.735, 12.156], [-10.519, 0.0, 9.354], [0.0, 3.47, 9.354], [-3.506, 3.47, 9.354], [-7.012, 3.47, 9.354], [-10.519, 3.47, 9.354], [0.0, 0.0, 9.354], [-3.506, 0.0, 9.354], [-7.012, 0.0, 9.354], [-8.766, -1.735, 7.0], [-12.272, -1.735, 7.0], [-1.753, 1.735, 7.0], [-5.259, 1.735, 7.0], [-8.766, 1.735, 7.0], [-12.272, 1.735, 7.0], [-1.753, 5.205, 7.0], [-5.259, 5.205, 7.0]]}, "structure_after_dft": {"cell_A": [[0.0, 6.941, 0.0], [-14.025, -3.47, 0.0], [0.0, 0.0, 30.072]], "symbols": ["In", "In", "Se", "Se", "In", "In", "Se", "Se", "In", "In", "Se", "Se", "In", "In", "Se", "Se", "In", "In", "Se", "Se", "In", "In", "Se", "Se", "In", "In", "Se", "Se", "Pb", "Pb", "Pb", "Pb", "Pb", "Pb", "Pb", "Pb", "Pb", "Pb", "Pb", "Pb", "Pb", "Pb", "Pb", "Pb", "Pb", "Pb", "Pb", "Pb", "Pb", "Pb", "Pb", "Pb", "Pb", "Pb", "Pb", "Pb", "Pb", "Pb", "Pb", "Pb"], "positions_A": [[-12.06, 6.158, 21.76], [-12.067, 6.191, 18.974], [-12.066, 8.462, 23.05], [-12.076, 8.49, 17.652], [-8.047, 6.152, 21.763], [-8.053, 6.184, 18.976], [-8.063, 8.463, 23.041], [-8.074, 8.491, 17.668], [-10.069, 9.612, 21.762], [-10.079, 9.634, 18.973], [-10.057, 11.932, 23.025], [-10.061, 11.959, 17.694], [-4.04, 6.143, 21.761], [-4.047, 6.166, 18.972], [-4.055, 8.462, 23.026], [-4.066, 8.489, 17.691], [-6.064, 9.62, 21.76], [-6.075, 9.651, 18.972], [-6.047, 11.932, 23.038], [-6.054, 11.962, 17.673], [-0.042, 6.138, 21.763], [-0.05, 6.156, 18.974], [-0.043, 8.463, 23.019], [-0.052, 8.486, 17.705], [-2.052, 9.627, 21.76], [-2.062, 9.66, 18.974], [-2.044, 11.932, 23.05], [-2.05, 11.96, 17.654], [0.001, -0.029, 14.442], [-3.497, -0.022, 14.447], [-6.996, -0.014, 14.452], [-10.508, 0.008, 14.458], [-0.001, 3.483, 14.461], [-3.521, 3.477, 14.457], [-7.03, 3.452, 14.448], [-10.528, 3.446, 14.446], [-12.272, 1.735, 12.119], [-1.753, 5.205, 12.119], [-5.259, 5.205, 12.119], [-8.766, -1.735, 12.119], [-12.272, -1.735, 12.119], [-1.753, 1.735, 12.119], [-5.259, 1.735, 12.119], [-8.766, 1.735, 12.119], [-10.519, 0.0, 9.402], [0.0, 3.47, 9.402], [-3.506, 3.47, 9.402], [-7.012, 3.47, 9.402], [-10.519, 3.47, 9.402], [0.0, 0.0, 9.402], [-3.506, 0.0, 9.402], [-7.012, 0.0, 9.402], [-8.766, -1.735, 7.09], [-12.272, -1.735, 7.09], [-1.753, 1.735, 7.09], [-5.259, 1.735, 7.09], [-8.766, 1.735, 7.09], [-12.272, 1.735, 7.09], [-1.753, 5.205, 7.09], [-5.259, 5.205, 7.09]]}}, {"contact_thickness": "5 planes", "contact_strains": [0.0009, -0.0093], "area_A2": 97.34, "weight": 0.5, "values": {"electron_barrier_eV": 0.1, "hole_barrier_eV": 2.312, "work_function_of_slab_underside_eV": 3.875, "vacuum_level_change_on_adding_sheet_eV": 0.32, "rigid_work_of_separation_J_per_m2": 0.333, "spacing_between_outer_planes_A": 3.173}, "largest_force_eV_per_A": 0.011, "structure_from_learned_potential": {"cell_A": [[0.0, 6.941, 0.0], [-14.025, -3.47, 0.0], [0.0, 0.0, 32.544]], "symbols": ["In", "In", "Se", "Se", "In", "In", "Se", "Se", "In", "In", "Se", "Se", "In", "In", "Se", "Se", "In", "In", "Se", "Se", "In", "In", "Se", "Se", "In", "In", "Se", "Se", "Pb", "Pb", "Pb", "Pb", "Pb", "Pb", "Pb", "Pb", "Pb", "Pb", "Pb", "Pb", "Pb", "Pb", "Pb", "Pb", "Pb", "Pb", "Pb", "Pb", "Pb", "Pb", "Pb", "Pb", "Pb", "Pb", "Pb", "Pb", "Pb", "Pb", "Pb", "Pb", "Pb", "Pb", "Pb", "Pb", "Pb", "Pb", "Pb", "Pb"], "positions_A": [[-21.095, 2.451, 24.258], [-21.092, 2.431, 21.445], [-21.096, 4.769, 25.528], [-21.093, 4.76, 20.143], [-17.09, 2.453, 24.257], [-17.098, 2.436, 21.445], [-17.087, 4.77, 25.531], [-17.082, 4.762, 20.136], [-19.09, 5.931, 24.253], [-19.085, 5.936, 21.444], [-19.092, 8.24, 25.544], [-19.092, 8.234, 20.092], [-13.083, 2.458, 24.249], [-13.092, 2.456, 21.438], [-13.081, 4.769, 25.536], [-13.071, 4.769, 20.11], [-15.082, 5.929, 24.252], [-15.069, 5.928, 21.441], [-15.083, 8.24, 25.536], [-15.089, 8.237, 20.106], [-9.075, 2.461, 24.252], [-9.078, 2.465, 21.443], [-9.073, 4.769, 25.543], [-9.068, 4.765, 20.094], [-11.076, 5.924, 24.259], [-11.062, 5.91, 21.447], [-11.079, 8.241, 25.531], [-11.079, 8.233, 20.131], [-0.022, 0.031, 17.029], [-3.513, 0.028, 17.031], [-7.001, 0.012, 17.02], [-10.492, 0.024, 17.033], [0.036, 3.5, 17.026], [-3.476, 3.502, 17.026], [-7.012, 3.497, 17.023], [-10.546, 3.502, 17.029], [-12.272, 1.735, 14.586], [-1.753, 5.205, 14.586], [-5.259, 5.205, 14.586], [-8.766, -1.735, 14.586], [-12.272, -1.735, 14.586], [-1.753, 1.735, 14.586], [-5.259, 1.735, 14.586], [-8.766, 1.735, 14.586], [-10.519, 0.0, 12.021], [0.0, 3.47, 12.021], [-3.506, 3.47, 12.021], [-7.012, 3.47, 12.021], [-10.519, 3.47, 12.021], [0.0, 0.0, 12.021], [-3.506, 0.0, 12.021], [-7.012, 0.0, 12.021], [-8.766, -1.735, 9.397], [-12.272, -1.735, 9.397], [-1.753, 1.735, 9.397], [-5.259, 1.735, 9.397], [-8.766, 1.735, 9.397], [-12.272, 1.735, 9.397], [-1.753, 5.205, 9.397], [-5.259, 5.205, 9.397], [-7.012, 3.47, 7.0], [-10.519, 3.47, 7.0], [0.0, 0.0, 7.0], [-3.506, 0.0, 7.0], [-7.012, 0.0, 7.0], [-10.519, 0.0, 7.0], [0.0, 3.47, 7.0], [-3.506, 3.47, 7.0]]}, "structure_after_dft": {"cell_A": [[0.0, 6.941, 0.0], [-14.025, -3.47, 0.0], [0.0, 0.0, 32.544]], "symbols": ["In", "In", "Se", "Se", "In", "In", "Se", "Se", "In", "In", "Se", "Se", "In", "In", "Se", "Se", "In", "In", "Se", "Se", "In", "In", "Se", "Se", "In", "In", "Se", "Se", "Pb", "Pb", "Pb", "Pb", "Pb", "Pb", "Pb", "Pb", "Pb", "Pb", "Pb", "Pb", "Pb", "Pb", "Pb", "Pb", "Pb", "Pb", "Pb", "Pb", "Pb", "Pb", "Pb", "Pb", "Pb", "Pb", "Pb", "Pb", "Pb", "Pb", "Pb", "Pb", "Pb", "Pb", "Pb", "Pb", "Pb", "Pb", "Pb", "Pb"], "positions_A": [[-21.097, 2.481, 24.227], [-21.096, 2.487, 21.439], [-21.098, 4.804, 25.487], [-21.097, 4.82, 20.163], [-17.098, 2.484, 24.227], [-17.101, 2.492, 21.439], [-17.088, 4.804, 25.49], [-17.084, 4.82, 20.157], [-19.092, 5.968, 24.224], [-19.089, 5.992, 21.439], [-19.096, 8.274, 25.513], [-19.097, 8.292, 20.111], [-13.093, 2.491, 24.225], [-13.097, 2.507, 21.438], [-13.079, 4.804, 25.502], [-13.074, 4.821, 20.133], [-15.079, 5.963, 24.225], [-15.072, 5.981, 21.439], [-15.092, 8.274, 25.504], [-15.094, 8.292, 20.128], [-9.081, 2.497, 24.224], [-9.082, 2.52, 21.439], [-9.074, 4.804, 25.512], [-9.071, 4.822, 20.114], [-11.073, 5.955, 24.227], [-11.066, 5.965, 21.439], [-11.084, 8.274, 25.493], [-11.086, 8.29, 20.152], [-0.019, -0.018, 16.965], [-3.515, -0.021, 16.964], [-7.01, -0.039, 16.958], [-10.506, -0.022, 16.962], [0.021, 3.456, 16.963], [-3.492, 3.476, 16.966], [-7.014, 3.468, 16.967], [-10.535, 3.471, 16.968], [-12.272, 1.735, 14.604], [-1.753, 5.205, 14.604], [-5.259, 5.205, 14.604], [-8.766, -1.735, 14.604], [-12.272, -1.735, 14.604], [-1.753, 1.735, 14.604], [-5.259, 1.735, 14.604], [-8.766, 1.735, 14.604], [-10.519, 0.0, 12.025], [0.0, 3.47, 12.025], [-3.506, 3.47, 12.025], [-7.012, 3.47, 12.025], [-10.519, 3.47, 12.025], [0.0, 0.0, 12.025], [-3.506, 0.0, 12.025], [-7.012, 0.0, 12.025], [-8.766, -1.735, 9.395], [-12.272, -1.735, 9.395], [-1.753, 1.735, 9.395], [-5.259, 1.735, 9.395], [-8.766, 1.735, 9.395], [-12.272, 1.735, 9.395], [-1.753, 5.205, 9.395], [-5.259, 5.205, 9.395], [-7.012, 3.47, 7.06], [-10.519, 3.47, 7.06], [0.0, 0.0, 7.06], [-3.506, 0.0, 7.06], [-7.012, 0.0, 7.06], [-10.519, 0.0, 7.06], [0.0, 3.47, 7.06], [-3.506, 3.47, 7.06]]}}], "notes_on_the_results": {"notes": ["in the slab's own method the sheet's conduction edge lies at +0.01 eV from the Fermi level, so with 0.1 eV of smearing electrons enter that band and hold the Fermi level there; the electron barrier uses HSE06's edge with its spin–orbit shift, which lies at +0.15 eV from that one"]}, "run_times": ["starting structure from the learned potential PET-MAD, 2 runs (60 to 68 atoms): 27 to 28 s each on 16 vCPUs (AMD EPYC).", "r²SCAN+rVV10 relaxation in our DFT code, 2 runs (60 to 68 atoms): 385 to 630 s each on 16 vCPUs (AMD EPYC).", "r²SCAN+rVV10 single point in our DFT code (60 atoms): 475 s on 16 vCPUs (Intel Xeon).", "r²SCAN+rVV10 single points on the whole and its two parts in our DFT code, 2 runs (60 to 68 atoms): 190 to 275 s each on 16 vCPUs (AMD EPYC).", "r²SCAN+rVV10 single point in our DFT code (68 atoms): 112 s on 60 vCPUs (Intel Xeon)."]}